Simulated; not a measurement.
{"series": "Wet etching by HF, with 3 further water molecules: MH₂(OH)–M′H₃", "what_changes": "the elements M and M′", "about": "These values are gathered from the members' own records, and the series may have further members that aren't given here. A pair of members is compared in the methods that have both. The methods disagree on it if two put it in opposite orders, each by more than any stated margin, and it's otherwise too close to tell if one is within that margin. Signs are counted likewise. A percentage is null where the mean size is within the margin. Agreement between methods doesn't show that they're right.", "quantities": [{"quantity": "the free-energy barrier at 25 °C, in kJ/mol, as the largest rise from the separate reactants, their complex or an intermediate", "methods_and_checks": ["Each cluster is a free molecule, whose name gives the bond that breaks after a dash, or as atoms 1 and 2 of its SMILES, and one step's rate isn't a film's etch rate. The functionals' values are def2-TZVPD single points by PySCF 2.15.1, in SMD water unless another continuum is named, on B3LYP-D4's structures, which a learned potential proposed, and with B3LYP-D4's vibrations. Any CCSD(T) is Psi4 1.11's DLPNO, with MP2's correction to the basis limit and ωB97M-V's solvation. The separate reactants are the cluster alone, and the etchant with its waters, each at 1 mol/L but for water, which is pure. Every method's barrier is along the path whose top is the lowest found by ωB97M-V, though it may start from a minimum beside that path, and every method's highest free energy is on that same path, which needn't be the lowest by the other methods. These calculations missed their check against measurements. ωB97M-V's barriers are 13 kJ/mol (17%) off on average for molecules in water, and order 49 of 53 clearly different pairs rightly, but its differences are about as far off as the measured ones are large. Against films' etch rates it's 27 kJ/mol (30%) off for Si, Ge and their compounds, and 44 (54%) too low for metals' oxides. It orders only 24 of 35 clear pairs of films rightly, and wrongly makes nitride faster than silica in dilute HF, and Ge slower than Si in H₂O₂."], "members": [{"member": "SiH₂(OH)–SiH₃", "note": "Associative.", "ωB97M-V": 82.5, "PBE0-D3(BJ)": 83.7, "r²SCAN-D4": 77.9, "LC-ωPBE-D3(BJ)": 99.1, "CCSD(T)": 94.9, "ωB97M-V in C-PCM": 92.2}, {"member": "SiH₂(OH)–GeH₃", "note": "Associative.", "ωB97M-V": 59.9, "PBE0-D3(BJ)": 64.7, "r²SCAN-D4": 59.7, "LC-ωPBE-D3(BJ)": 81.9, "CCSD(T)": 69.8, "ωB97M-V in C-PCM": 69.6}, {"member": "GeH₂(OH)–SiH₃", "note": "Direct.", "ωB97M-V": 150.3, "PBE0-D3(BJ)": 146.4, "r²SCAN-D4": 141.4, "LC-ωPBE-D3(BJ)": 158.4, "CCSD(T)": 168.3, "ωB97M-V in C-PCM": 159.6}, {"member": "GeH₂(OH)–GeH₃", "note": "Associative.", "ωB97M-V": 140.8, "PBE0-D3(BJ)": 139.5, "r²SCAN-D4": 134.3, "LC-ωPBE-D3(BJ)": 158.6, "ωB97M-V in C-PCM": 162.3}, {"member": "SiH₂(OH)–SnH₃", "note": "Associative.", "ωB97M-V": 55.9, "PBE0-D3(BJ)": 56.5, "r²SCAN-D4": 50.1, "LC-ωPBE-D3(BJ)": 57.1, "CCSD(T)": 71.0, "ωB97M-V in C-PCM": 67.8}, {"member": "GeH₂(OH)–SnH₃", "note": "Associative.", "ωB97M-V": 114.6, "PBE0-D3(BJ)": 112.3, "r²SCAN-D4": 100.8, "LC-ωPBE-D3(BJ)": 125.3, "ωB97M-V in C-PCM": 119.6}], "agreement": {"margin": 4.0, "all methods": {"on_each_member's_sign": {"agree": 6, "disagree": 0}, "on_each_pair's_order": {"agree": 13, "disagree": 0, "too_close_to_tell": 2}}, "PBE0-D3(BJ) against ωB97M-V": {"on_each_member's_sign": {"agree": 6, "disagree": 0}, "on_each_pair's_order": {"agree": 14, "disagree": 0, "too_close_to_tell": 1}, "mean_difference": -0.15, "mean_absolute_difference_as_percent_of_the_mean_size": 2.3, "mean_absolute_difference_in_changes_between_members_as_percent_of_their_mean_size": 7.5}, "r²SCAN-D4 against ωB97M-V": {"on_each_member's_sign": {"agree": 6, "disagree": 0}, "on_each_pair's_order": {"agree": 14, "disagree": 0, "too_close_to_tell": 1}, "mean_difference": -6.63, "mean_absolute_difference_as_percent_of_the_mean_size": 6.6, "mean_absolute_difference_in_changes_between_members_as_percent_of_their_mean_size": 10.9}, "LC-ωPBE-D3(BJ) against ωB97M-V": {"on_each_member's_sign": {"agree": 6, "disagree": 0}, "on_each_pair's_order": {"agree": 13, "disagree": 0, "too_close_to_tell": 2}, "mean_difference": 12.7, "mean_absolute_difference_as_percent_of_the_mean_size": 12.6, "mean_absolute_difference_in_changes_between_members_as_percent_of_their_mean_size": 18.6}, "ωB97M-V in C-PCM against ωB97M-V": {"on_each_member's_sign": {"agree": 6, "disagree": 0}, "on_each_pair's_order": {"agree": 13, "disagree": 0, "too_close_to_tell": 2}, "mean_difference": 11.2, "mean_absolute_difference_as_percent_of_the_mean_size": 11.1, "mean_absolute_difference_in_changes_between_members_as_percent_of_their_mean_size": 12.1}, "CCSD(T) against ωB97M-V": {"on_each_member's_sign": {"agree": 4, "disagree": 0}, "on_each_pair's_order": {"agree": 5, "disagree": 0, "too_close_to_tell": 1}, "mean_difference": 13.9, "mean_absolute_difference_as_percent_of_the_mean_size": 15.9, "mean_absolute_difference_in_changes_between_members_as_percent_of_their_mean_size": 8.8}}}, {"quantity": "the path's highest free energy above the separate reactants at 25 °C, in kJ/mol", "methods_and_checks": ["Each cluster is a free molecule, whose name gives the bond that breaks after a dash, or as atoms 1 and 2 of its SMILES, and one step's rate isn't a film's etch rate. The functionals' values are def2-TZVPD single points by PySCF 2.15.1, in SMD water unless another continuum is named, on B3LYP-D4's structures, which a learned potential proposed, and with B3LYP-D4's vibrations. Any CCSD(T) is Psi4 1.11's DLPNO, with MP2's correction to the basis limit and ωB97M-V's solvation. The separate reactants are the cluster alone, and the etchant with its waters, each at 1 mol/L but for water, which is pure. Every method's barrier is along the path whose top is the lowest found by ωB97M-V, though it may start from a minimum beside that path, and every method's highest free energy is on that same path, which needn't be the lowest by the other methods. These calculations missed their check against measurements. ωB97M-V's barriers are 13 kJ/mol (17%) off on average for molecules in water, and order 49 of 53 clearly different pairs rightly, but its differences are about as far off as the measured ones are large. Against films' etch rates it's 27 kJ/mol (30%) off for Si, Ge and their compounds, and 44 (54%) too low for metals' oxides. It orders only 24 of 35 clear pairs of films rightly, and wrongly makes nitride faster than silica in dilute HF, and Ge slower than Si in H₂O₂."], "members": [{"member": "SiH₂(OH)–SiH₃", "ωB97M-V": 82.5, "PBE0-D3(BJ)": 83.7, "r²SCAN-D4": 77.9, "LC-ωPBE-D3(BJ)": 99.1, "CCSD(T)": 94.9, "ωB97M-V in C-PCM": 92.2}, {"member": "SiH₂(OH)–GeH₃", "ωB97M-V": 59.9, "PBE0-D3(BJ)": 64.7, "r²SCAN-D4": 59.7, "LC-ωPBE-D3(BJ)": 81.9, "CCSD(T)": 69.8, "ωB97M-V in C-PCM": 69.6}, {"member": "GeH₂(OH)–SiH₃", "ωB97M-V": 150.3, "PBE0-D3(BJ)": 146.4, "r²SCAN-D4": 141.4, "LC-ωPBE-D3(BJ)": 158.4, "CCSD(T)": 168.3, "ωB97M-V in C-PCM": 159.6}, {"member": "GeH₂(OH)–GeH₃", "ωB97M-V": 140.8, "PBE0-D3(BJ)": 139.5, "r²SCAN-D4": 134.3, "LC-ωPBE-D3(BJ)": 158.6, "ωB97M-V in C-PCM": 162.3}, {"member": "SiH₂(OH)–SnH₃", "ωB97M-V": 55.9, "PBE0-D3(BJ)": 56.5, "r²SCAN-D4": 50.1, "LC-ωPBE-D3(BJ)": 57.1, "CCSD(T)": 71.0, "ωB97M-V in C-PCM": 67.8}, {"member": "GeH₂(OH)–SnH₃", "ωB97M-V": 114.6, "PBE0-D3(BJ)": 112.3, "r²SCAN-D4": 100.8, "LC-ωPBE-D3(BJ)": 125.3, "ωB97M-V in C-PCM": 119.6}], "agreement": {"margin": 4.0, "all methods": {"on_each_member's_sign": {"agree": 6, "disagree": 0}, "on_each_pair's_order": {"agree": 13, "disagree": 0, "too_close_to_tell": 2}}, "PBE0-D3(BJ) against ωB97M-V": {"on_each_member's_sign": {"agree": 6, "disagree": 0}, "on_each_pair's_order": {"agree": 14, "disagree": 0, "too_close_to_tell": 1}, "mean_difference": -0.15, "mean_absolute_difference_as_percent_of_the_mean_size": 2.3, "mean_absolute_difference_in_changes_between_members_as_percent_of_their_mean_size": 7.5}, "r²SCAN-D4 against ωB97M-V": {"on_each_member's_sign": {"agree": 6, "disagree": 0}, "on_each_pair's_order": {"agree": 14, "disagree": 0, "too_close_to_tell": 1}, "mean_difference": -6.63, "mean_absolute_difference_as_percent_of_the_mean_size": 6.6, "mean_absolute_difference_in_changes_between_members_as_percent_of_their_mean_size": 10.9}, "LC-ωPBE-D3(BJ) against ωB97M-V": {"on_each_member's_sign": {"agree": 6, "disagree": 0}, "on_each_pair's_order": {"agree": 13, "disagree": 0, "too_close_to_tell": 2}, "mean_difference": 12.7, "mean_absolute_difference_as_percent_of_the_mean_size": 12.6, "mean_absolute_difference_in_changes_between_members_as_percent_of_their_mean_size": 18.6}, "ωB97M-V in C-PCM against ωB97M-V": {"on_each_member's_sign": {"agree": 6, "disagree": 0}, "on_each_pair's_order": {"agree": 13, "disagree": 0, "too_close_to_tell": 2}, "mean_difference": 11.2, "mean_absolute_difference_as_percent_of_the_mean_size": 11.1, "mean_absolute_difference_in_changes_between_members_as_percent_of_their_mean_size": 12.1}, "CCSD(T) against ωB97M-V": {"on_each_member's_sign": {"agree": 4, "disagree": 0}, "on_each_pair's_order": {"agree": 5, "disagree": 0, "too_close_to_tell": 1}, "mean_difference": 13.9, "mean_absolute_difference_as_percent_of_the_mean_size": 15.9, "mean_absolute_difference_in_changes_between_members_as_percent_of_their_mean_size": 8.8}}}, {"quantity": "the free energy of the whole reaction with the neutral reagent, between separate molecules with no explicit water at 25 °C, in kJ/mol", "methods_and_checks": ["Each cluster is a free molecule, whose name gives the bond that breaks after a dash, or as atoms 1 and 2 of its SMILES, and one step's rate isn't a film's etch rate. The functionals' values are def2-TZVPD single points by PySCF 2.15.1, in SMD water unless another continuum is named, on B3LYP-D4's structures, which a learned potential proposed, and with B3LYP-D4's vibrations. Any CCSD(T) is Psi4 1.11's DLPNO, with MP2's correction to the basis limit and ωB97M-V's solvation. The separate reactants are the cluster alone, and the etchant with its waters, each at 1 mol/L but for water, which is pure.", "Against eight measured equilibria, ωB97M-V's net reactions are 28 kJ/mol (109%) too favourable for the four in which HF replaces a borate's OH, and 6 (47%) off on average for the rest.", "Against the NBS tables (Wagman et al., J. Phys. Chem. Ref. Data 11, Suppl. 2, 1982), ωB97M-V in SMD hydrates a lone HF 14 kJ/mol (43%) too weakly, and a water 4 kJ/mol (16%) too strongly, which by itself makes the side with HF too high."], "members": [{"member": "SiH₂(OH)–SiH₃", "ωB97M-V": -153.3, "PBE0-D3(BJ)": -130.8, "r²SCAN-D4": -148.1, "LC-ωPBE-D3(BJ)": -138.0, "CCSD(T)": -148.4, "ωB97M-V in C-PCM": -154.7}, {"member": "SiH₂(OH)–GeH₃", "ωB97M-V": -136.2, "PBE0-D3(BJ)": -117.9, "r²SCAN-D4": -133.3, "LC-ωPBE-D3(BJ)": -126.2, "CCSD(T)": -132.5, "ωB97M-V in C-PCM": -137.8}, {"member": "GeH₂(OH)–SiH₃", "ωB97M-V": -67.6, "PBE0-D3(BJ)": -51.2, "r²SCAN-D4": -65.3, "LC-ωPBE-D3(BJ)": -59.5, "CCSD(T)": -58.4, "ωB97M-V in C-PCM": -63.5}, {"member": "GeH₂(OH)–GeH₃", "ωB97M-V": -50.5, "PBE0-D3(BJ)": -36.7, "r²SCAN-D4": -49.8, "LC-ωPBE-D3(BJ)": -46.8, "CCSD(T)": -41.9, "ωB97M-V in C-PCM": -48.2}, {"member": "SiH₂(OH)–SnH₃", "ωB97M-V": -130.9, "PBE0-D3(BJ)": -111.8, "r²SCAN-D4": -127.7, "LC-ωPBE-D3(BJ)": -121.6, "CCSD(T)": -126.3, "ωB97M-V in C-PCM": -132.2}, {"member": "GeH₂(OH)–SnH₃", "ωB97M-V": -39.6, "PBE0-D3(BJ)": -25.4, "r²SCAN-D4": -38.5, "LC-ωPBE-D3(BJ)": -37.2, "CCSD(T)": -29.2, "ωB97M-V in C-PCM": -38.1}], "agreement": {"margin": 4.0, "all methods": {"on_each_member's_sign": {"agree": 6, "disagree": 0}, "on_each_pair's_order": {"agree": 15, "disagree": 0}}, "PBE0-D3(BJ) against ωB97M-V": {"on_each_member's_sign": {"agree": 6, "disagree": 0}, "on_each_pair's_order": {"agree": 15, "disagree": 0}, "mean_difference": 17.4, "mean_absolute_difference_as_percent_of_the_mean_size": 18.0, "mean_absolute_difference_in_changes_between_members_as_percent_of_their_mean_size": 6.8}, "r²SCAN-D4 against ωB97M-V": {"on_each_member's_sign": {"agree": 6, "disagree": 0}, "on_each_pair's_order": {"agree": 15, "disagree": 0}, "mean_difference": 2.57, "mean_absolute_difference_as_percent_of_the_mean_size": 2.7, "mean_absolute_difference_in_changes_between_members_as_percent_of_their_mean_size": 3.3}, "LC-ωPBE-D3(BJ) against ωB97M-V": {"on_each_member's_sign": {"agree": 6, "disagree": 0}, "on_each_pair's_order": {"agree": 15, "disagree": 0}, "mean_difference": 8.13, "mean_absolute_difference_as_percent_of_the_mean_size": 8.4, "mean_absolute_difference_in_changes_between_members_as_percent_of_their_mean_size": 9.5}, "CCSD(T) against ωB97M-V": {"on_each_member's_sign": {"agree": 6, "disagree": 0}, "on_each_pair's_order": {"agree": 15, "disagree": 0}, "mean_difference": 6.9, "mean_absolute_difference_as_percent_of_the_mean_size": 7.2, "mean_absolute_difference_in_changes_between_members_as_percent_of_their_mean_size": 5.7}, "ωB97M-V in C-PCM against ωB97M-V": {"on_each_member's_sign": {"agree": 6, "disagree": 0}, "on_each_pair's_order": {"agree": 15, "disagree": 0}, "mean_difference": 0.6, "mean_absolute_difference_as_percent_of_the_mean_size": 2.1, "mean_absolute_difference_in_changes_between_members_as_percent_of_their_mean_size": 4.8}}}]}